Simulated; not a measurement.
{"formula": "CaBiGaB2O7", "space_group": "Cmm2", "property": "band gap", "method": {"name": "HSE06, without phonons or spin–orbit coupling, but for the values that name the coupling", "program": "dft", "known_error": "In our tests on 56 compounds of Tl, Pb or Bi, HSE06 without spin–orbit coupling missed the measured gap by 0.5 eV on average, and was usually too wide."}, "notes": ["The change that spin–orbit coupling makes to the gap is from HSE06 made self-consistent with it.", "In our tests on 16 gaps under 4 eV, HSE06 with the coupling was 0.2 eV narrower than measured on average, and it can be 1 eV narrower in an ionic crystal.", "Coordinates of k are in the reciprocal axes of the conventional cell."], "values": {"band_gap_eV": 4.98, "gap_type": "indirect", "valence_top_at": "Γ", "conduction_bottom_at": "zone-boundary point k = (0, 0, 0.5)", "least_direct_gap_eV": 5.16, "least_direct_gap_at": "zone-boundary point k = (0, 0, 0.5)", "band_gap_with_spin_orbit_eV": 4.29, "least_direct_gap_with_spin_orbit_eV": 4.46}, "structure": {"cell": {"a": 10.483, "b": 10.482, "c": 4.794}, "sites": [["Ca", "4e", 0, 0.1622, 0], ["Bi", "4d", 0.3326, 0, 0.0084], ["Ga", "4c", 0.25, 0.25, 0.5054], ["B", "4d", 0.1311, 0, 0.4488], ["B", "4e", 0, 0.3646, 0.5611], ["O", "2a", 0, 0, 0.3476], ["O", "2b", 0, 0.5, 0.6568], ["O", "4d", 0.1448, 0, 0.7445], ["O", "4e", 0, 0.3501, 0.2695], ["O", "8f", 0.1146, 0.3068, 0.7131], ["O", "8f", 0.1923, 0.1141, 0.2986]], "relaxed_in": "r²SCAN", "starting_structure": "a calculated one from the Materials Project"}, "ground_state": {"method": "r²SCAN", "program": "dft", "energy_above_hull_meV_per_atom": 2, "band_gap_eV": 4.17, "band_gap_with_spin_orbit_eV": 3.52, "magnetic_order": "none"}, "run_times": {"this_property": ["HSE06 single point with band energies, 2 runs (24 atoms): 23 s (16 k-points, bands at 1 k-point) and 38 s (36 k-points, bands at 5 k-points) on 16 vCPUs (AMD EPYC).", "HSE06+SOC single point with band energies (24 atoms, 16 k-points, bands at 1 k-point): 2.9 min on 32 vCPUs (AMD EPYC).", "Together these used 1.8 vCPU-hours."]}}